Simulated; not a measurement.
{"formula": "CaTi4(PO4)6", "space_group": "R-3", "property": "quasiparticle band gap", "method": {"name": "G₀W₀ from r²SCAN with the DFT code's correction for the incomplete basis, without phonons or spin–orbit coupling", "program": "The DFT code, with the basis correction from", "known_error": "In our tests on 28 compounds of Ti, V or Cr, G₀W₀ from r²SCAN with the basis correction and the self-energy's diagonal alone missed 9 measured band gaps by 0.3 eV on average (by 6% in the median) and by 0.9 at worst, and was too wide in 7 and too narrow in 2. It lay from 0.27 eV below to 2.61 eV above the 19 measured optical gaps, which excitons can lower, and differed from them by 32% in the median. Spin–orbit coupling was included in 24 of those tests."}, "notes": ["Excitons absorb light below this gap: by some tens of meV in a covalent semiconductor, by up to several tenths of an eV in an oxide, and by 1 to 4 eV where molecular ions or separate groups, such as NO₂⁻ or VO₄³⁻, hold them.", "Coordinates of k are in the reciprocal axes of the conventional cell."], "values": {"band_gap_eV": 5.3, "gap_type": "direct, or nearly so", "valence_top_at": "zone-boundary point k = (0, 0.5, 1)", "conduction_bottom_at": "zone-boundary point k = (0, 0.5, 1)", "least_direct_gap_eV": 5.3, "numerical_error_eV": 0.25, "quasiparticle_weight_at_valence_top": 0.75, "quasiparticle_weight_at_conduction_bottom": 0.72, "gap_between_the_same_states_in_r²SCAN_eV": 3.34, "gap_between_the_same_states_with_bare_exchange_eV": 16.6}, "structure": {"cell": {"a": 8.402, "c": 22.045}, "sites": [["Ca", "3a", 0, 0, 0], ["Ti", "6c", 0, 0, 0.1479], ["Ti", "6c", 0, 0, 0.3583], ["P", "18f", 0.0055, 0.2873, 0.7477], ["O", "18f", 0.0015, 0.812, 0.1929], ["O", "18f", -0.0089, 0.8171, 0.9135], ["O", "18f", 0.0666, 0.2134, 0.6949], ["O", "18f", 0.0672, 0.2165, 0.4047]], "relaxed_in": "r²SCAN", "starting_structure": "a calculated one from the Materials Project"}, "ground_state": {"method": "r²SCAN", "program": "dft", "energy_above_hull_meV_per_atom": 0, "band_gap_eV": 3.34, "magnetic_order": "none"}, "notes_on_the_results": {"notes": ["Other k-points, in another valley or along a flat band, lie so near an edge in energy that whether the gap is direct is too close to tell. Taken at face value, the valence band is 0.01 eV lower at Γ than at the zone-boundary point k = (0, 0.5, 1), and the conduction band is 0.01 eV higher at the zone-boundary point k = (0, 0, 1.5) than at the zone-boundary point k = (0, 0.5, 1).", "On 16 k-points, with the screening and the empty bands cut off at 100 eV, G₀W₀'s gap is an unconverged 5.41 eV between the final edge states. Extrapolating the mesh, from 8 and 16 points, changes that by −0.01 eV. The DFT code's own correction for the incomplete basis, taken from two further runs on that finer mesh, one without it and one with it and with the program's own choice of bands and screening cutoff, changes it by −0.11 eV. The numerical error is about ±0.25 eV, mostly from the basis. The basis's share of that error isn't measured for this crystal, but is taken as 40% of the correction, and at least 0.25 eV.", "The compact d levels of Ti converge very slowly with the basis in GW, so where they form a band edge, the gap rests on the DFT code's correction for that basis, and may be off by a few tenths of an eV. Its accuracy isn't established for Ti, where the error may be larger.", "As is usual, this G₀W₀ takes only the self-energy's diagonal, and linearises the quasiparticle equation. The weights Z are from the runs without the basis correction.", "The DFT code gives the quasiparticle levels and their correction for the basis, and our own scripts extrapolate them in k-points and interpolate them onto a denser mesh of k-points."]}, "run_times": {"this_property": ["G₀W₀@r²SCAN quasiparticle energies with their ground state, 2 runs (35 atoms, 1,136 bands, 100 eV screening cutoff): 26 s (2×2×2 k-mesh) and 38 s (16 k-points) on 16 vCPUs (AMD EPYC).", "r²SCAN single point with band energies (35 atoms, 25 k-points, bands at 2 k-points): 12 s on 4 vCPUs (AMD EPYC).", "G₀W₀@r²SCAN quasiparticle energies without the basis correction, with their ground state (35 atoms, 16 k-points, 1,136 bands, 100 eV screening cutoff): 2.3 min on 4 vCPUs (Intel Xeon).", "G₀W₀@r²SCAN quasiparticle energies with the basis correction, with their ground state (35 atoms, 16 k-points, 717 bands, 100 eV screening cutoff): 2.6 min on 4 vCPUs (Intel Xeon).", "Together these used 37 vCPU-minutes."]}}